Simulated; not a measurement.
{"formula": "MgIr4Ga3", "space_group": "R-3m", "property": "optical response and colour of a metal", "method": {"name": "r²SCAN", "program": "dft", "known_error": "In our tests on 21 metals, its reflectance near 633 nm missed the measured one by 4 percentage points in the median, but by 19 to 28 in copper, TiN and AuAl₂, and in an earlier test by 38 in VN."}, "notes": ["The spectrum is that of independent particles, without local fields or spin–orbit coupling. The free electrons' damping isn't calculated, but taken as 0.1 eV. The transitions between bands are smeared by 0.1 eV, and their lifetimes, which would smooth peaks and dips, are left out.", "A reflectance is a flat surface's at normal incidence, and the colour is that of its mirror reflection in daylight. They and ε are means over polarisations. The film is free-standing and has that mean ε, and the sunlight is AM1.5G. The sphere is far smaller than the wavelength, and a value for a range is a mean over photon energy.", "The lowest plasmon is taken as the first energy at which ε₁ rises through zero with an ε₂ under 2, or under 5 if that zero is sharp. The strongest peak of energy loss can lie far higher. Over 8 eV ε₁ often grazes zero, so the plasmon can be many eV wide, and another zero could have counted. Its energy hasn't been tested against measurement."], "structure": {"cell": {"a": 4.29, "c": 20.949}, "sites": [["Mg", "3a", 0, 0, 0], ["Ir", "6c", 0, 0, 0.128], ["Ir", "6c", 0, 0, 0.3783], ["Ga", "3b", 0, 0, 0.5], ["Ga", "6c", 0, 0, 0.2536]], "relaxed_in": "r²SCAN", "starting_structure": "a guess, made by putting other elements into another crystal's structure, and relaxing or resizing it with learned potentials"}, "values": {"unscreened_plasma_energy_of_free_electrons_eV": 5.36, "least_unscreened_plasma_energy_over_polarisations_eV": 5.02, "polarisation_of_plasmon_and_onset": "none, as they are those of the mean ε", "lowest_plasmon_eV": 19.81, "interband_onset_eV": null, "reflectance_percent": {"450 nm": 45, "550 nm": 46, "633 nm": 48, "650 nm": 48}, "permittivity_at_633_nm": {"ε1": 2.6, "ε2": 16}, "interband_ε2": {"0.5 eV": 22, "0.75 eV": 19, "1 eV": 16, "1.25 eV": 18, "1.5 eV": 18, "2 eV": 16, "3 eV": 14, "5 eV": 7.0}, "colour_CIELAB": {"L*": 74, "a*": 1, "b*": 1, "C*": 2}, "sunlight_absorbed_by_an_opaque_piece_percent": 46, "daylight_through_a_10_nm_film_percent": 29, "width_of_hyperbolic_range_eV": 0.0, "absorption_of_a_small_sphere_in_water_um2_per_um3": {"400 to 700 nm": 15, "700 to 1350 nm": 7.3}, "mean_interband_ε2_from_800_to_2500_nm": 18}, "ground_state": {"method": "r²SCAN", "program": "dft", "energy_above_hull_meV_per_atom": 0, "magnetic_order": "none"}, "notes_on_the_results": {"notes": ["The free electrons' plasma energy is 5.36 eV (5.5 across c and 5.0 along c). The mean ε₁ first rises through zero at 1.46 eV, but with an ε₂ of 19 that is too damped to count as a plasmon. The lowest zero that is sharp, or has little loss, is the plasmon at 19.81 eV.", "The mean ε₂ of the transitions between bands is already over 1 at 0.3 eV, the lowest energy that is looked at, so no onset is given. A clear window, in which it stays under 1 just above the plasmon, is looked for only where the plasmon lies under 5 eV.", "The absorption of a small sphere of it in water has no strong, clear peak between 0.5 and 5 eV, but rises to 56 μm² per μm³ by 5 eV. The sphere's plasmon needs ε₁ near −3.5 and a small ε₂.", "From 4.46 eV to 4.78 eV, ε₁ is negative for one polarisation and positive for another, and that is the widest of several such stretches. But to count as hyperbolic it has to be larger in size than ε₂ in both, and no such range is 0.05 eV wide. Within that stretch it comes nearest at 4.64 eV, where ε is −0.31 + 8.5i across c and 0.30 + 8.5i along c."]}, "run_times": {"this_property": ["r²SCAN single point with independent-particle optics (8 atoms, 500 k-points, 114 bands, k·p interpolation between the k-points): 91 s on 4 vCPUs (AMD EPYC)."]}}